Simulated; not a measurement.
{"formula": "Li3BO3", "space_group": "P2_1/c", "property": "the electronic and static permittivities, Born charges and optical vibrations at Γ", "method": {"name": "the dielectric response, starting from the crystal as relaxed in HSEsol", "program": "our DFT code", "run_in": "HSEsol", "as_run": ["Our DFT code calculated the response to a field and the vibrations at Γ by perturbation theory in HSEsol, for the relaxed crystal. The force constants come from a coarser k-mesh than usual, and are corrected by the change that r²SCAN shows between the two."], "by_quantity": ["birefringence: HSEsol, of the electrons alone, at long wavelengths; in size", "refractive index: HSEsol, of the electrons alone, at long wavelengths"], "in_general": "Perturbation theory gives the electronic permittivity and, except in most magnets, the Born charges. Where it can't take the ground state's functional, another stands in. Harmonic vibrations give the ions' part. Against measurements, r²SCAN's electronic permittivity was typically 5% off (HSE06's 2%), at worst 31% high or 66% low, and the top frequency 3%. Across 120 crystals, r²SCAN's static permittivity was typically 4% off below 20, and 21% above. Our DFT code gives the electrons' response and force constants. A repeat uses VASP. Our own scripts take slopes where runs give only forces or Berry phases, impose symmetry and sum rules, find the modes, and apply Gonze and Lee's formulas."}, "notes": ["Our DFT code calculated the response to a field and the vibrations at Γ by perturbation theory in HSEsol, for the relaxed crystal. The force constants come from a coarser k-mesh than usual, and are corrected by the change that r²SCAN shows between the two."], "structure": {"cell": {"a": 3.213, "b": 9.087, "c": 8.22, "beta": 100.93}, "sites": [["Li", "4e", 0.0083, 0.2326, 0.4831], ["Li", "4e", 0.224, 0.0236, 0.8879], ["Li", "4e", 0.4084, 0.5727, 0.8675], ["B", "4e", 0.302, 0.1861, 0.2458], ["O", "4e", 0.1352, 0.1736, 0.7215], ["O", "4e", 0.2729, 0.0934, 0.1118], ["O", "4e", 0.4727, 0.1375, 0.4017]], "relaxed_in": "HSEsol", "starting_structure": "a measured one from the Crystallography Open Database"}, "values": {"electronic_permittivity": 2.51, "static_permittivity": 6.6, "refractive_index": 1.585, "birefringence": 0.067, "lowest_optical_vibration_at_Γ_in_cm⁻¹": 121, "highest_vibration_at_Γ_without_the_longitudinal_shift_in_cm⁻¹": 1425, "highest_vibration_at_Γ_with_the_longitudinal_shift_in_cm⁻¹": 1444}, "notes_on_the_results": {"notes": ["Electronic permittivity ε∞, with the ions held: 2.52 along b, and from 2.40 to 2.61 in the plane of a and c, with a mean of 2.51. Well below the gap and above the vibrations, the mean gives a refractive index of 1.585, and the birefringence is 0.067.", "Born charges in e, as means over directions, with their range over an element's sites: Li +0.99 to +1.05, B +1.91, O −1.67 to −1.64.", "Static permittivity, with the ions free and the cell held: 6.14 along b, and from 5.33 to 8.44 in the plane of a and c, with a mean of 6.64. Of the 4.13 that the ions add to the mean, 0.53 comes from the vibration at 395 cm⁻¹ (kinetic energy 82% Li and 14% O), 0.51 from that at 204 cm⁻¹ (58% O and 41% Li) and 0.43 from that at 493 cm⁻¹ (83% Li and 16% O). The polar vibrations' mean frequency, weighted by what each adds and taken over inverse squares, is 346 cm⁻¹. That leaves out those under 204 cm⁻¹, which together add only 0.09.", "Optical vibrations at Γ, without the longitudinal shift, run from 121 to 1425 cm⁻¹, and number 81. The lowest one's kinetic energy is 67% O, 23% Li and 11% B, and the highest one's 71% B and 28% O. With the field that a long polar wave brings, the highest frequency in any direction is 1444 cm⁻¹."]}, "run_times": {"this_calculation": ["Our DFT code, HSEsol DFPT Γ-point phonons with their ground state (28 atoms, 20 k-points): 50 min on 16 vCPUs (Intel Xeon).", "Our DFT code, r²SCAN DFPT Γ-point phonons with their ground state, 2 runs (28 atoms): 32 s (20 k-points) and 51 s (48 k-points) on 16 vCPUs.", "Our DFT code, HSEsol single point (28 atoms, 12 k-points): 40 s on 16 vCPUs (Intel Xeon).", "Our DFT code, HSEsol DFPT permittivity and Born charges with their ground state (28 atoms, 12 k-points): 3.4 min on 16 vCPUs (AMD EPYC).", "Together these used 15 vCPU-hours."]}}